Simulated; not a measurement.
{"material": "amorphous SiO₂/largely crystalline HfO₂ with an oxide layer of 75% Dy and 25% Gd", "family": "dipole layers between amorphous silica and largely crystalline hafnia", "design": {"dopant": "Gd", "codopant": "Dy", "share": 75}, "added_cations_1e14_per_cm2": {"Dy": 5.44, "Gd": 1.81}, "method": "Learned potentials made this structure. NEP89 quenched the two films, and PET-MAD relaxed them, and then, with every mass set to 25 u, melted the middle of the stack at 5000 K, held it at 3200 K for 4.5 ps, cooled it to 1400 K in 9 ps and then to 100 K, and relaxed it. r²SCAN in VASP at 420 eV (PAW, Γ point, dipole correction) then relaxed it for up to 12 steps, towards 0.12 eV/Å. Atoms tagged 0 stayed where the potentials put them, and those tagged 2 moved as one body. A threshold shift is the vacuum step of a blank, which is the same stack with a layer of HfO₂, less this stack's. The learned potential is poor for open 4f shells, so it melted Y in place of Dy, and only the DFT relaxation tells the two apart. There Dy is trivalent, with its 4f electrons held in the core, so their levels are left out of the gap. The learned potential is poor for open 4f shells, so it melted Y in place of Gd, and only the DFT relaxation tells the two apart. There Gd is trivalent, with its 4f electrons held in the core, so their levels are left out of the gap. Our DFT code has no PAW file of Eu, Gd or Yb with 4f in the core, so VASP calculated these cells. The undoped ones are our DFT code's.", "check_against_measurements": "This method missed its check: for six elements, differences between mean shifts were 0.32 V off, where 0.25 was allowed and predicting no change gives 0.44. That supports a large change's direction, and not its size. The other quantities are unchecked. Measured with Dy alone, in other stacks: about −0.25 V from a 1 nm cap, of which an unknown share reached the interface (Van Elshocht et al., Journal of Vacuum Science and Technology B 27, 209, 2009). Measured with Gd alone, in other stacks: about −0.35 V from a cap of unknown dose, though +0.11 V without the gate's silicon overlayer (Caraveo-Frescas et al., Applied Physics Letters, 2012).", "limits": "There is no silicon channel, gate metal or fixed charge, and the layer was put at the interface by hand. The potentials have no explicit long-range electrostatics. PET-MAD's energies favour large dipoles more than r²SCAN's do, so it probably exaggerates differences between layers. The slab's free faces can set its gap. The melt's height is fixed by an assumed volume for each oxide, which the added thickness mostly repeats.", "note": "This is one small glass. Its step scatters from glass to glass by 0.6 to 1.2 V, depending on the layer, so only the mean of many is a prediction. A state's shares are of its weight inside VASP's PAW spheres, and another division would give other shares.", "caution": "Some of these results are doubtful; see the notes after them.", "zero_of_the_shifts": "The blank only adds HfO₂ to HfO₂, which should shift nothing, yet its vacuum step lies 0.26 ± 0.05 V from that of the stack with no layer, for an unknown cause. So the zero of these shifts is unsure by about that much, and those from the blank were mostly more negative than the measured ones.", "threshold_shift_of_all_cells_V": {"mean": -0.451, "standard_error": 0.075, "cells": 128, "mean_from_the_stack_with_no_layer": -0.186}, "r2SCAN": {"vacuum_step_hafnia_less_silica_eV": -0.531, "slab_gap_eV": 4.301, "highest_filled_state_shares": {"O": 0.89, "Si": 0.0, "Hf": 0.05, "Gd": 0.01, "Dy": 0.05}, "lowest_empty_state_shares": {"O": 0.4, "Si": 0.17, "Hf": 0.05, "Gd": 0.09, "Dy": 0.29}, "threshold_shift_V": -0.745, "largest_force_left_eV_per_angstrom": 0.108, "dopants": {"Dy": {"effective_coordination_number": 4.65, "oxygen_bond_angstrom": 2.209, "share_of_its_oxygens_on_Si": 0.46, "share_of_its_oxygens_on_Hf": 0.46}, "Gd": {"effective_coordination_number": 5.76, "oxygen_bond_angstrom": 2.34, "share_of_its_oxygens_on_Si": 0.27, "share_of_its_oxygens_on_Hf": 0.55}}, "Si_O_Si_bridges": 42, "oxygens_on_one_Si": 11, "O_O_bonds": 0}, "structure_from_the_learned_potentials": {"cell_angstrom": [10.5, 10.5, 29.0], "elements": "O O O O O O Si O Si Si Si O O O O O Si Si Si O O O O O O Si Si Si O O O Si O O O O Si O O O O Si O O O O Si Si O O Si Si O O Si O O O O O Si Si Si Si O O O Si O O O Si O O Hf O O Hf Hf Hf O O O Hf O O O O Hf O O O Hf O O Hf O O O O Hf O Hf O O Hf O O O O O O Hf Hf Hf O Hf Hf O O O Hf Hf O Hf O O O Hf O Hf O O O O O O O O Hf Hf O O Hf O Gd Dy Dy O O Dy O O O O Gd O O Dy O Dy O O Dy", "tags": "01000110010010111010110110011101111010000110111101110000110000011010101022221112112112212212212122211122122221112211111112221112121121212122221111111111111111111111", "positions_angstrom": [[2.609, 7.785, 8.219], [10.003, 8.902, 14.533], [5.663, 5.964, 8.436], [4.306, 8.141, 6.271], [8.296, 1.01, 6.108], [4.126, 5.26, 13.025], [3.68, 3.666, 13.282], [8.242, 5.737, 7.431], [5.286, 4.387, 8.37], [9.163, 4.348, 11.567], [10.488, 8.053, 6.385], [6.395, 3.799, 7.361], [4.931, 3.164, 14.165], [2.153, 3.563, 5.651], [5.33, 3.846, 9.883], [1.357, 9.854, 9.252], [0.987, 5.991, 11.013], [8.825, 5.439, 5.945], [1.296, 8.269, 8.994], [3.838, 4.085, 7.708], [4.412, 1.413, 9.733], [1.428, 5.841, 12.498], [0.274, 1.742, 5.941], [6.224, 10.274, 10.55], [5.118, 9.23, 15.098], [6.728, 1.001, 6.438], [0.624, 3.317, 6.185], [5.481, 7.832, 15.933], [7.731, 6.985, 9.699], [9.921, 0.08, 10.846], [6.477, 1.127, 8.066], [5.531, 0.363, 9.17], [6.031, 2.058, 11.702], [3.952, 8.033, 13.031], [4.768, 0.11, 12.946], [6.797, 8.0, 7.455], [0.497, 3.475, 9.36], [1.538, 8.068, 5.867], [9.853, 0.628, 8.136], [2.889, 5.972, 6.196], [6.051, 10.086, 6.014], [3.855, 6.627, 13.864], [0.99, 1.967, 9.669], [4.785, 4.361, 5.291], [2.591, 9.869, 14.463], [1.317, 4.73, 10.025], [4.013, 9.452, 13.85], [0.223, 0.508, 9.531], [9.567, 6.902, 5.647], [7.644, 5.098, 11.669], [6.15, 0.453, 12.049], [8.204, 6.609, 11.164], [9.976, 4.324, 5.615], [4.895, 9.647, 8.336], [7.15, 6.618, 8.248], [6.222, 2.207, 5.454], [2.585, 6.641, 14.831], [1.22, 7.453, 10.387], [7.487, 4.775, 5.182], [0.604, 3.731, 7.74], [3.409, 4.463, 6.174], [5.507, 8.925, 7.017], [6.265, 3.812, 5.74], [4.8, 2.608, 10.768], [4.503, 7.554, 17.163], [0.049, 7.833, 8.037], [8.163, 7.758, 12.208], [2.859, 7.511, 6.636], [9.525, 3.539, 10.201], [9.984, 9.557, 6.036], [7.352, 0.115, 13.036], [9.77, 0.587, 6.529], [8.986, 3.695, 21.804], [1.993, 8.946, 21.811], [7.236, 10.36, 22.289], [3.736, 1.3, 23.818], [0.246, 4.85, 20.082], [3.77, 0.941, 18.303], [1.963, 3.472, 19.629], [5.488, 2.447, 23.392], [2.036, 4.882, 18.131], [8.998, 2.04, 18.18], [3.742, 8.991, 23.769], [0.27, 0.775, 18.493], [5.734, 2.258, 17.982], [1.989, 6.224, 22.001], [7.239, 6.55, 23.813], [0.217, 7.538, 19.828], [7.238, 5.109, 22.288], [1.989, 3.696, 21.807], [9.639, 4.05, 13.025], [5.491, 3.693, 21.805], [3.737, 10.359, 22.292], [7.016, 7.573, 19.388], [8.988, 8.944, 21.807], [7.416, 6.041, 17.875], [0.239, 6.55, 23.816], [5.486, 0.972, 22.004], [7.238, 1.301, 23.814], [9.072, 4.738, 18.072], [0.284, 6.14, 18.222], [1.851, 2.092, 17.948], [8.987, 2.447, 23.389], [3.739, 3.742, 23.763], [3.778, 7.569, 19.819], [1.99, 7.695, 23.393], [1.988, 0.974, 22.003], [0.237, 1.302, 23.816], [3.74, 6.548, 23.814], [3.829, 1.236, 16.301], [0.292, 6.364, 16.159], [3.739, 4.881, 20.126], [0.238, 10.361, 22.292], [3.738, 5.109, 22.287], [8.901, 8.53, 19.716], [2.115, 10.104, 18.234], [5.574, 3.607, 19.6], [3.642, 6.139, 18.422], [7.245, 2.344, 20.003], [5.26, 6.629, 14.786], [6.996, 7.796, 16.443], [5.489, 7.696, 23.389], [1.988, 2.447, 23.391], [0.237, 8.992, 23.767], [5.432, 8.826, 19.733], [5.463, 10.17, 18.248], [7.191, 10.04, 20.197], [8.988, 0.971, 22.001], [1.98, 8.728, 19.687], [5.486, 8.944, 21.804], [7.206, 0.884, 18.545], [9.075, 7.38, 17.935], [5.489, 6.221, 21.999], [0.278, 2.312, 19.937], [7.236, 8.993, 23.764], [3.774, 2.414, 19.692], [7.238, 3.744, 23.765], [7.459, 0.555, 16.459], [0.235, 3.743, 23.762], [0.238, 5.111, 22.289], [8.989, 7.696, 23.392], [8.989, 6.223, 22.001], [0.303, 10.055, 20.153], [9.021, 3.478, 19.74], [7.364, 2.752, 14.723], [1.38, 8.327, 15.761], [9.202, 9.583, 12.624], [5.801, 1.319, 15.276], [0.21, 3.221, 15.655], [7.315, 4.876, 20.016], [0.795, 4.978, 14.466], [3.618, 3.028, 11.777], [5.47, 5.178, 18.17], [1.917, 7.46, 17.962], [7.469, 5.099, 16.058], [1.755, 1.658, 15.658], [3.734, 10.116, 20.183], [9.76, 5.912, 11.044], [8.73, 9.293, 16.294], [8.954, 9.999, 18.382], [8.729, 3.179, 16.303], [0.247, 0.159, 16.487], [2.342, 3.386, 14.101], [6.627, 4.602, 14.132]]}, "structure_after_r2SCAN": {"cell_angstrom": [10.5, 10.5, 29.0], "elements": "O O O O O O Si O Si Si Si O O O O O Si Si Si O O O O O O Si Si Si O O O Si O O O O Si O O O O Si O O O O Si Si O O Si Si O O Si O O O O O Si Si Si Si O O O Si O O O Si O O Hf O O Hf Hf Hf O O O Hf O O O O Hf O O O Hf O O Hf O O O O Hf O Hf O O Hf O O O O O O Hf Hf Hf O Hf Hf O O O Hf Hf O Hf O O O Hf O Hf O O O O O O O O Hf Hf O O Hf O Gd Dy Dy O O Dy O O O O Gd O O Dy O Dy O O Dy", "tags": "01000110010010111010110110011101111010000110111101110000110000011010101022221112112112212212212122211122122221112211111112221112121121212122221111111111111111111111", "positions_angstrom": [[2.609, 7.785, 8.219], [10.311, 8.926, 14.336], [5.663, 5.964, 8.436], [4.306, 8.141, 6.271], [8.296, 1.01, 6.108], [4.332, 5.342, 12.821], [3.937, 3.773, 13.21], [8.242, 5.737, 7.431], [5.286, 4.387, 8.37], [9.274, 4.354, 11.548], [10.488, 8.053, 6.385], [6.395, 3.799, 7.361], [5.198, 3.287, 14.076], [2.153, 3.563, 5.651], [5.396, 3.828, 9.856], [1.427, 9.903, 9.122], [1.046, 6.053, 10.957], [8.825, 5.439, 5.945], [1.304, 8.314, 8.967], [3.838, 4.085, 7.708], [4.483, 1.361, 9.779], [1.543, 5.905, 12.415], [0.274, 1.742, 5.941], [6.402, 10.249, 10.474], [5.409, 9.262, 14.924], [6.728, 1.001, 6.438], [0.624, 3.317, 6.185], [5.805, 7.868, 15.74], [7.747, 6.977, 9.69], [10.06, 0.109, 10.798], [6.477, 1.127, 8.066], [5.584, 0.329, 9.173], [6.274, 2.072, 11.576], [4.248, 8.097, 12.849], [5.022, 0.188, 12.824], [6.797, 8.0, 7.455], [0.574, 3.498, 9.351], [1.538, 8.068, 5.867], [9.853, 0.628, 8.136], [2.889, 5.972, 6.196], [6.051, 10.086, 6.014], [4.135, 6.697, 13.695], [1.1, 1.992, 9.611], [4.785, 4.361, 5.291], [2.874, 9.932, 14.28], [1.374, 4.791, 9.962], [4.3, 9.503, 13.694], [0.312, 0.55, 9.471], [9.567, 6.902, 5.647], [7.74, 5.07, 11.63], [6.407, 0.477, 11.951], [8.259, 6.595, 11.136], [9.976, 4.324, 5.615], [4.895, 9.647, 8.336], [7.15, 6.618, 8.248], [6.222, 2.207, 5.454], [2.884, 6.729, 14.683], [1.193, 7.552, 10.382], [7.487, 4.775, 5.182], [0.604, 3.731, 7.74], [3.409, 4.463, 6.174], [5.507, 8.925, 7.017], [6.265, 3.812, 5.74], [4.949, 2.574, 10.755], [4.862, 7.635, 17.01], [0.049, 7.833, 8.037], [8.235, 7.724, 12.202], [2.859, 7.511, 6.636], [9.622, 3.517, 10.203], [9.984, 9.557, 6.036], [7.607, 0.128, 12.931], [9.77, 0.587, 6.529], [9.34, 3.728, 21.482], [2.347, 8.979, 21.489], [7.59, 10.392, 21.967], [4.09, 1.333, 23.496], [0.604, 4.876, 19.799], [4.037, 0.891, 18.021], [2.327, 3.486, 19.336], [5.842, 2.48, 23.07], [2.376, 4.873, 17.847], [9.355, 2.021, 17.945], [4.095, 9.024, 23.447], [0.578, 0.801, 18.231], [6.23, 2.361, 17.575], [2.343, 6.257, 21.679], [7.593, 6.583, 23.491], [0.535, 7.596, 19.557], [7.591, 5.142, 21.966], [2.342, 3.729, 21.484], [9.781, 4.145, 13.008], [5.845, 3.726, 21.483], [4.091, 10.392, 21.97], [7.31, 7.598, 19.124], [9.341, 8.976, 21.485], [7.764, 6.007, 17.68], [0.593, 6.583, 23.493], [5.84, 1.005, 21.681], [7.592, 1.334, 23.492], [9.443, 4.721, 17.81], [0.608, 6.156, 18.014], [2.183, 2.054, 17.719], [9.341, 2.48, 23.067], [4.093, 3.774, 23.441], [4.123, 7.587, 19.575], [2.344, 7.728, 23.071], [2.342, 1.006, 21.681], [0.591, 1.334, 23.494], [4.094, 6.581, 23.492], [4.134, 1.256, 16.069], [0.576, 6.478, 15.997], [4.072, 4.884, 19.829], [0.592, 10.393, 21.97], [4.092, 5.142, 21.965], [9.183, 8.527, 19.447], [2.454, 10.024, 17.851], [5.926, 3.614, 19.258], [3.972, 6.152, 18.177], [7.578, 2.373, 19.713], [5.546, 6.664, 14.605], [7.334, 7.805, 16.193], [5.843, 7.729, 23.067], [2.342, 2.479, 23.069], [0.591, 9.025, 23.445], [5.749, 8.849, 19.42], [5.803, 10.244, 17.962], [7.518, 10.054, 19.895], [9.342, 1.004, 21.679], [2.319, 8.736, 19.406], [5.84, 8.977, 21.482], [7.557, 0.909, 18.271], [9.368, 7.344, 17.745], [5.843, 6.254, 21.677], [0.628, 2.353, 19.658], [7.589, 9.025, 23.442], [4.168, 2.439, 19.312], [7.592, 3.776, 23.443], [7.847, 0.588, 16.204], [0.589, 3.776, 23.44], [0.592, 5.144, 21.966], [9.342, 7.729, 23.07], [9.343, 6.256, 21.679], [0.713, 10.114, 19.856], [9.383, 3.481, 19.451], [7.65, 2.775, 14.451], [1.716, 8.464, 15.654], [9.398, 9.516, 12.507], [6.122, 1.402, 15.15], [0.479, 3.252, 15.492], [7.672, 4.907, 19.674], [1.03, 5.068, 14.396], [3.8, 2.998, 11.781], [5.788, 5.204, 17.897], [2.273, 7.416, 17.774], [7.797, 5.087, 15.873], [2.051, 1.686, 15.397], [4.045, 10.141, 19.854], [9.824, 5.924, 10.981], [9.036, 9.278, 16.069], [9.292, 9.996, 18.138], [8.994, 3.13, 16.062], [0.537, 0.178, 16.249], [2.606, 3.539, 14.042], [6.925, 4.657, 13.98]]}, "notes_on_the_results": {"known_limit": "Where our DFT code holds a lanthanide's 4f shell in the core, it uses pslibrary's PAW files with an added f projector. That projector was set by agreement with VASP, so a repeat in VASP isn't wholly independent. "}, "run_times": ["melt and quench of 2 cells with the learned potential PET-MAD, 64 runs (164 atoms): 3,601 to 6,739 s each on 4 vCPUs (AMD EPYC).", "r²SCAN relaxation in VASP, 128 runs (164 atoms): 1,107 to 6,938 s each on 16 vCPUs (AMD EPYC, Intel Xeon).", "HSE06 single point in VASP, 4 runs (164 atoms): 1,391 to 2,169 s each on 16 vCPUs (AMD EPYC, Intel Xeon)."]}